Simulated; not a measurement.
{"formula": "Sr3Sc2IrO9", "space_group": "P-3m1", "property": "relaxed structure and formation energy", "method": {"name": "r²SCAN", "program": "dft", "known_error": "On oxides and halides in our tests, it missed measured formation enthalpies by 0.07 eV per atom and volumes by 1% on average. Its competing phases and elements may have used one too. Put on one zero, their energies agreed within 0.13 meV per atom in nine of ten, but about one magnetic run in fifty ended in another state."}, "notes": ["A learned potential took the relaxation's first steps, and DFT finished it. No distortion of lower symmetry was looked for, except any that an order of spins or orbitals brings, so the crystal may be unstable against one.", "The values with spin–orbit coupling rest on a further run, with no atom moved and the spins started along c. All the others leave it out.", "The hull is built from a list of measured and predicted phases of these elements, in the same method. Most of those were relaxed by a learned potential and then loosely by DFT, which in a few left the potential's cell as it was.", "In our tests the cohesive energies of 22 transition metals missed by 0.4 eV per atom on average, and a compound carries its elements' errors in proportion.", "A label such as Sr1 counts that element's sites, in the structure's order.", "The formation energy is relative to fcc Sr (ferromagnetic in r²SCAN, unlike the real metal; the moments lower that metal by about 8 meV per Sr atom), hcp Sc (ferromagnetic in r²SCAN, unlike the real metal; the moments lower that metal by about 40 meV per Sc atom), fcc Ir and O₂ molecules.", "Our list of phases has no other structure of this formula, so none was compared.", "Its gap is called direct or indirect in the zone of the magnetic cell, which is twice as large as the crystal's primitive cell and folds its bands.", "With spin–orbit coupling a gap in r²SCAN is usually too narrow, so it needn't be nearer the real one than the gap without.", "The magnetic orders were compared without spin–orbit coupling, which is strong on Ir, and can change which is lowest.", "r²SCAN can choose the wrong magnetic order, or give one to a crystal that really has none."], "caution": "Some of these results are doubtful; see the notes after them.", "values": {"formation_energy_eV_per_atom": -2.838, "energy_above_hull_meV_per_atom": 0, "cohesive_energy_eV_per_atom": 5.91, "band_gap_eV": 0.68, "gap_is_direct": false, "least_direct_gap_eV": 0.79, "density_g_per_cm3": 5.82, "volume_Å3_per_atom": 13.11, "magnetic_order": "antiferromagnetic", "kind_of_order_is_decided_in_this_method": true, "net_moment_μB_per_formula_unit": 0.0, "formation_energy_with_spin_orbit_eV_per_atom": -2.843, "band_gap_with_spin_orbit_eV": 0.57, "dimensions_of_bonding": 3, "is_polar": false, "nearest_neighbours_Å": {"Ir–O": 1.92, "Sc–O": 2.0, "Sr–O": 2.75}, "neighbours": {"Sr1": "12 O (6 at 2.85 and 6 at 2.86 Å) [SrO₁₂ cuboctahedron]", "Sr2": "12 O (3 at 2.75, 6 at 2.86 and 3 at 2.94 Å) [SrO₁₂ cuboctahedron]", "Sc": "6 O (3 at 2.00 and 3 at 2.14 Å) [ScO₆ octahedron]", "Ir": "6 O at 1.92 Å [IrO₆ octahedron]", "O1": "2 Sc at 2.00 Å (180° apart) and 4 Sr (2 at 2.75 and 2 at 2.85 Å)", "O2": "1 Ir at 1.92 Å, 1 Sc at 2.14 Å (Ir–O–Sc 179°) and 4 Sr (3 at 2.86 and 1 at 2.94 Å)"}, "shortest_distances_of_other_pairs_Å": {"Sr–Sc": 3.33, "Sr–Ir": 3.49, "Sr–Sr": 3.96, "Sc–Sc": 3.99}, "lowest_mixture_of_other_formulas": [{"formula": "Sr2ScIrO6", "space_group": "C2/m", "share_of_atoms": 0.667, "formation_energy_eV_per_atom": -2.644, "structure_is_from": "the Materials Project"}, {"formula": "SrSc2O4", "space_group": "Pnma", "share_of_atoms": 0.233, "formation_energy_eV_per_atom": -3.647, "structure_is_from": "the Materials Project"}, {"formula": "SrO2", "space_group": "C2/c", "share_of_atoms": 0.1, "formation_energy_eV_per_atom": -2.097, "structure_is_from": "OQMD"}], "energy_above_that_mixture_meV_per_atom": -14}, "structure": {"cell": {"a": 5.705, "c": 6.979}, "sites": [["Sr", "1a", 0, 0, 0], ["Sr", "2d", "1/3", "2/3", 0.3161], ["Sc", "2d", "1/3", "2/3", 0.8386], ["Ir", "1b", 0, 0, 0.5], ["O", "3e", 0.5, 0, 0], ["O", "6i", 0.1591, 0.8409, 0.6572]], "relaxed_in": "r²SCAN", "before_relaxation": {"source": "a guess, made by putting other elements into another crystal's structure, and relaxing or resizing it with learned potentials", "space_group": "P-3m1", "cell": {"a": 5.696, "c": 6.979}, "sites": [["Sr", "1a", 0, 0, 0], ["Sr", "2d", "1/3", "2/3", 0.3158], ["Sc", "2d", "1/3", "2/3", 0.8369], ["Ir", "1b", 0, 0, 0.5], ["O", "3e", 0.5, 0, 0], ["O", "6i", 0.1598, 0.8402, 0.6574]]}}, "notes_on_the_results": {"notes": ["Through its 12 O, Sr1 shares faces with 6 Sr, 6 Sc and 2 Ir, and corners with 12 Sr. Through its 12 O, Sr2 shares faces with 6 Sr, 5 Sc and 3 Ir, and corners with 12 Sr. Through its 6 O, Sc shares faces with 8 Sr, and corners with 3 Sc (Sc–O–Sc 180°) and 3 Ir. Through its 6 O, Ir shares faces with 8 Sr, and corners with 6 Sc.", "The SrO₂ in the mixture lies 9 meV per atom below a measured form, which is in space group I4/mmm (COD 1010114).", "The relaxed crystal is itself among the listed phases, one built by analogy with a form of Sr₃Fe₂IrO₉.", "Without a U, the gap in r²SCAN of a compound with moments on an open d shell can be several times too narrow."]}, "run_times": {"relaxation_and_ground_state": ["The learned potential PET-MAD, first guess at the structure, which DFT may not use (15 atoms): 14 s on 4 vCPUs (AMD EPYC).", "r²SCAN single point, 5 runs (15 atoms): from 8 s (5×5×5 k-mesh, light settings) to 17 s (144 k-points, spin-polarised, light settings) on 4 vCPUs (AMD EPYC), summing to 65 s.", "r²SCAN single point, 6 runs (spin-polarised): from 9 s (15 atoms, 243 k-points) to 27 s (30 atoms, 96 k-points) on 16 vCPUs (AMD EPYC), summing to 98 s.", "r²SCAN relaxation (15 atoms, 5×5×5 k-mesh, spin-polarised, 6 steps): 14 s on 16 vCPUs (AMD EPYC).", "r²SCAN single point with band energies, 3 runs (30 atoms, spin-polarised): from 21 s (36 k-points, bands at 12 k-points) to 78 s (96 k-points, bands at 118 k-points) on 16 vCPUs (AMD EPYC), summing to 2.5 min.", "r²SCAN+SOC single point with band energies, 2 runs (30 atoms, 36 k-points): 4.0 min (bands at 12 k-points) and 30 min (with a search for the band edges over many further k-points) on 16 vCPUs (AMD EPYC).", "Together these used 10 vCPU-hours."]}}